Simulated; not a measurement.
{"formula": "Ba6Pt2Au", "space_group": "P-31m", "property": "Bader charges", "method": {"name": "r²SCAN+rVV10, with Bader's analysis of the density", "program": "our DFT code", "known_error": "In our tests on over 100 crystals, our DFT code's and VASP's mean charges of an element differed by 0.01 e in the median, and by about 0.3 e at most, in perchlorates, where our DFT code's match a calculation with all the electrons."}, "notes": ["A Bader charge is not an oxidation state: in a salt it's usually smaller, and in an alloy it also counts how the atoms share the space.", "Our own script averages the atoms' charges, and gives any maximum of the density on a bond between two like atoms of a non-metal or metalloid to those atoms.", "Electrons between the atoms, as in an electride, count as an atom's unless the density has a maximum there.", "The values leave out spin–orbit coupling."], "structure": {"cell": {"a": 7.957, "c": 7.546}, "sites": [["Ba", "6k", 0.3461, 0, 0.2265], ["Pt", "2c", "1/3", "2/3", 0], ["Au", "1a", 0, 0, 0]], "relaxed_in": "r²SCAN+rVV10", "starting_structure": "a calculated one from the Alexandria database"}, "values": {"mean_charges_e": {"Ba": 0.84, "Pt": -1.78, "Au": -1.49}, "mean_basin_volumes_Å3": {"Ba": 46.7, "Pt": 43.2, "Au": 46.9}}, "ground_state": {"method": "r²SCAN+rVV10", "program": "our DFT code", "energy_above_hull_meV_per_atom": 5, "magnetic_order": "none"}, "run_times": {"this_property": ["Our DFT code, r²SCAN+rVV10 single point with Bader charges (9 atoms, 7×7×7 k-mesh): 24 s on 16 vCPUs (AMD EPYC)."]}}